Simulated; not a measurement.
{"material": "amorphous Ge₃₃Sb₂₀Se₄₇", "nominal_atomic_percent": {"Ge": 33.0, "Sb": 20.0, "Se": 47.0}, "how_its_cells_were_made": "A learned potential (a NEP) cooled 6 melts of about 100 atoms (starting temperature 1200 K) at 0.7 K/ps, under 0.3 GPa, and another, PET-MAD, annealed them. VASP, in r²SCAN+rVV10 without spin, then relaxed each glass's atoms and volume at 0 K. The melts were cooled under a load, which was chosen to bring six trial glasses near their measured densities. So fast a quench leaves more disorder than a real glass has, and the composition may really crystallise or unmix.", "cells": 6, "density": {"method": "The volume that VASP's r²SCAN+rVV10 gave after the learned potential's quench.", "known_error": "It was about 4% under the measured density in 32 chalcogenide glasses and films.", "g_per_cm3": 5.07}, "thermal_conductivity": {"method": "Calculated by the harmonic theory of Allen and Feldman, in r²SCAN+rVV10 without spin, by our plane-wave PAW DFT code. That relaxed each cell's atoms again at its volume, to 0.003 eV/Å, and found its force constants by perturbation theory, at 300 eV and Γ. They were interpolated to 4×4×4 wavevectors, with the long-ranged forces of the Born charges. Those forces are left out in cells 1, 2, 5 and 6, where the filled and empty levels at that k-point, which may be a defect's, lie within 0.5 eV, and the levels there are smeared by 0.05 eV. A mode's diffusivity sums its couplings to the others by the heat flux, and we gave that sum's delta function a Gaussian's standard deviation of 0.37 to 0.39 meV, which is four spacings of the lower half of the modes. The modes have Bose–Einstein statistics, and the structure is frozen at every temperature. Anharmonicity, the long free paths of sound waves, any electrons' heat and a film's interfaces are left out.", "known_error": "It usually reads low, and it failed its check on changes. For about 35 chalcogenide glasses and films at room temperature, it gave a median of about 0.75 of the measured value, and 0.6 to 1.15 for eight in ten. Most bulk selenides read about 0.7, as did Ge₂Sb₂Te₅, the best-measured film, while one laboratory's films and two Te-rich glasses mostly read high. It followed the changes among bulk Ge–Ga–Se glasses, but among like tellurides it did worse than assuming none. Other temperatures are unchecked, and many such glasses soften or crystallise below 600 K.", "numerical_tests": "In tests on about ten chalcogenide cells, another k-point moved the value at 300 K by up to 4%, and the recommended 500 eV by about 1% at most. Leaving out the Born charges' forces lowered it by 2 to 6%. VASP's force constants, with our own sum, gave 7% more in one cell. Twice the atoms moved GeSe₂'s by −1 ± 3%.", "cautions": ["Some of these results are doubtful; see the notes after them."], "at_300_k_w_per_m_k": 0.178, "its_standard_error_over_the_cells": 0.006, "by_cell_at_300_k_w_per_m_k": {"1": 0.196, "2": 0.172, "3": 0.166, "4": 0.198, "5": 0.16, "6": 0.177}, "thermal_diffusivity_at_300_k_mm2_per_s": 0.126, "by_temperature_w_per_m_k": {"100 K": 0.161, "150 K": 0.171, "200 K": 0.175, "250 K": 0.177, "300 K": 0.178, "400 K": 0.179, "500 K": 0.18, "600 K": 0.18}, "notes_on_the_results": {"cautions": ["In cells 2 and 6, some interpolated modes away from Γ are imaginary, and are left out."]}}, "minimum_thermal_conductivity": {"method": "Cahill and Pohl's formula, for comparison, with the speeds of sound from Voigt's averages of VASP's r²SCAN+rVV10 elastic constants. For those a learned potential proposed how the ions follow a strain.", "known_error": "It reads high. For about 35 chalcogenides, the value at 300 K was a median 1.3 times the measured one, and 1.1 to 2.1 for eight in ten. Such cells' Young's moduli average about 14% under the measured ones, so the speeds are probably a little low.", "longitudinal_and_transverse_speeds_km_per_s": [2.6, 1.44], "at_300_k_w_per_m_k": 0.32, "at_high_temperature_w_per_m_k": 0.33}, "thermodynamics": {"method": "Our harmonic sums over the same r²SCAN+rVV10 modes of our DFT code, at constant volume.", "known_error": "They weren't checked against measurements. They leave out anharmonicity, expansion, the glass transition and the configurational entropy.", "heat_capacity_j_per_g_k": {"100 K": 0.213, "150 K": 0.249, "200 K": 0.266, "250 K": 0.275, "300 K": 0.28, "400 K": 0.285, "500 K": 0.287, "600 K": 0.289}, "vibrational_entropy_at_300_k_j_per_k_and_mole_of_atoms": 42.0, "zero_point_energy_mev_per_atom": 24.5}, "vibrations": {"method": "Our sums over the same harmonic r²SCAN+rVV10 modes and Allen–Feldman diffusivities of our DFT code, with the cells pooled. A participation ratio is 1 where all atoms share a mode's energy equally.", "known_error": "They weren't checked against measurements. In four cells of various glasses, VASP's wavenumbers agreed within about 5 cm⁻¹ (root mean square). So small a cell describes the lowest band poorly, and overstates a localised mode's participation ratio.", "columns": ["per cent of the modes", "their mean diffusivity in mm²/s", "per cent of the conductivity at 300 K", "their mean participation ratio at Γ", "per cent of the infrared intensity at Γ, by the Born charges of cells 3 and 4"], "by_wavenumber_per_cm": {"0 to 20": [1.7, 0.625, 8.8, 0.33, 0.2], "20 to 40": [7.7, 0.331, 21.3, 0.46, 1.6], "40 to 60": [11.0, 0.235, 21.4, 0.48, 3.5], "60 to 80": [11.9, 0.175, 17.2, 0.47, 6.1], "80 to 100": [10.9, 0.136, 12.2, 0.46, 7.2], "100 to 120": [7.9, 0.092, 5.9, 0.36, 7.2], "120 to 140": [5.5, 0.057, 2.5, 0.23, 8.3], "140 to 160": [6.0, 0.05, 2.4, 0.21, 9.5], "160 to 180": [7.1, 0.045, 2.5, 0.2, 12.3], "180 to 200": [7.9, 0.043, 2.6, 0.21, 11.8], "200 to 220": [7.2, 0.031, 1.7, 0.17, 10.0], "220 to 240": [4.7, 0.021, 0.7, 0.11, 8.2], "240 to 260": [4.3, 0.016, 0.5, 0.1, 7.1], "260 to 280": [3.8, 0.011, 0.3, 0.07, 3.5], "280 to 300": [2.1, 0.006, 0.1, 0.05, 2.7], "300 to 320": [0.2, 0.001, 0.0, 0.03, 0.7]}}, "run_times": ["r²SCAN+rVV10 relaxation, perturbation theory and Allen–Feldman sums in our DFT code, 4 runs (100 atoms): 748 to 927 s each on 16 vCPUs (AMD EPYC).", "r²SCAN+rVV10 relaxation, perturbation theory with a field and Allen–Feldman sums in our DFT code, 2 runs (100 atoms): 936 to 976 s each on 16 vCPUs (AMD EPYC)."]}